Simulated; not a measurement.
{"series": "A radical breaks one of a surface atom's bonds (the etchant: F; the surface: Si(100)-(2×1), with one F on each dimer atom; the site: 1; the bond: to *Si (a back bond); the atom's end groups: F₃; the atom's bonds to the solid: 1; the atom that the radical attacks: the reacting one; the earlier steps: 2 × F₂)", "what_changes": "the reacting element", "about": "These values are gathered from the members' own records, and the series may have further members that aren't given here. A pair of members is compared in the methods that have both. The methods disagree on it if two put it in opposite orders, each by more than any stated margin, and it's otherwise too close to tell if one is within that margin. Signs are counted likewise. A percentage is null where the mean size is within the margin. Agreement between methods doesn't show that they're right.", "quantities": [{"quantity": "the largest rise on the whole way from the reactants to the products, any desorption included, in eV", "methods_and_checks": [{"for": ["C", "Sn"], "about": "Plane-wave PAW DFT on slabs in the DFT code, with no zero-point terms. A learned potential proposed the structures, r²SCAN+rVV10 converged them, and any other method is a single point on those. For five abstractions of H from silanes and germane by H or Br atoms in the gas, whose measured activation energies are 0.03 to 0.22 eV, r²SCAN+rVV10 and HSE06-D3(BJ) gave no barrier, and CCSD(T) on r²SCAN+rVV10's paths was 67% too low, so all missed our mark. The highest step of one atom's removal didn't predict the measured activation energies of eight whole etches of Si and SiO₂, and missed our mark. Three of those, all by halogens or their atoms, had a stage for which no path to a stable product was found, and the other five were off by 0.8 eV on average (about 80%). RPBE has no dispersion term, so can put a state that dispersion binds, as it does a large adsorbed molecule, far too high. The methods' agreement is therefore also counted without it."}, {"for": ["Ge", "Si"], "about": "Plane-wave PAW DFT on slabs in the DFT code, with no zero-point terms. A learned potential proposed the structures, r²SCAN+rVV10 converged them, and any other method is a single point on those. For five abstractions of H from silanes and germane by H or Br atoms in the gas, whose measured activation energies are 0.03 to 0.22 eV, r²SCAN+rVV10 and HSE06-D3(BJ) gave no barrier, and CCSD(T) on r²SCAN+rVV10's paths was 67% too low, so all missed our mark. The highest step of one atom's removal didn't predict the measured activation energies of eight whole etches of Si and SiO₂, and missed our mark. Three of those, all by halogens or their atoms, had a stage for which no path to a stable product was found, and the other five were off by 0.8 eV on average (about 80%). RPBE has no dispersion term, so can put a state that dispersion binds, as it does a large adsorbed molecule, far too high. The methods' agreement is therefore also counted without it. A value “on a cluster” is a hybrid's on the slab, corrected to the named method on a cluster that is cut from it, and so isn't independent of that hybrid's."}], "members": [{"member": "C", "note": "No path was found. A search for the etchant's first reaction there has a record of its own. Earlier steps left its group in a pit, and the value includes the relief of any strain there. In r²SCAN+rVV10 a rough line to a product, with no converged saddle, rose by 1.25 eV, before any desorption."}, {"member": "Ge", "note": "No saddle was found. Its own record lists a doubt. A search for the etchant's first reaction there has a record of its own. Earlier steps left its group in a pit, and the value includes the relief of any strain there. Its path was found by leading the etchant in along one line, and a free one may react elsewhere first.", "r²SCAN+rVV10": 0.6, "CCSD(T) on a cluster": 0.44, "HSE06-D3(BJ)": 0.48, "rev-vdW-DF2": 0.42, "RPBE": 0.0, "ωB97M-V on a cluster": 0.45}, {"member": "Si", "note": "No saddle was found. Its own record lists a doubt. Earlier steps left its group in a pit, and the value includes the relief of any strain there.", "r²SCAN+rVV10": 0.48, "CCSD(T) on a cluster": 0.37, "HSE06-D3(BJ)": 0.4, "rev-vdW-DF2": 0.34, "RPBE": 0.0, "ωB97M-V on a cluster": 0.38}, {"member": "Sn", "note": "No path was found. A search for the etchant's first reaction there has a record of its own. Earlier steps left its group in a pit, and the value includes the relief of any strain there."}], "agreement": {"margin": 0.03, "all methods but CCSD(T) on a cluster and RPBE and ωB97M-V on a cluster": {"on_each_member's_sign": {"agree": 2, "disagree": 0}, "on_each_pair's_order": {"agree": 1, "disagree": 0}}, "all methods": {"on_each_member's_sign": {"agree": 0, "disagree": 0, "too_close_to_tell": 2}, "on_each_pair's_order": {"agree": 0, "disagree": 0, "too_close_to_tell": 1}}, "HSE06-D3(BJ) against r²SCAN+rVV10": {"on_each_member's_sign": {"agree": 2, "disagree": 0}, "on_each_pair's_order": {"agree": 1, "disagree": 0}, "mean_difference": -0.1, "mean_absolute_difference_as_percent_of_the_mean_size": 18.5, "mean_absolute_difference_in_changes_between_members_as_percent_of_their_mean_size": 33.3}, "rev-vdW-DF2 against r²SCAN+rVV10": {"on_each_member's_sign": {"agree": 2, "disagree": 0}, "on_each_pair's_order": {"agree": 1, "disagree": 0}, "mean_difference": -0.16, "mean_absolute_difference_as_percent_of_the_mean_size": 29.6, "mean_absolute_difference_in_changes_between_members_as_percent_of_their_mean_size": 33.3}, "CCSD(T) on a cluster against r²SCAN+rVV10": {"on_each_member's_sign": {"agree": 2, "disagree": 0}, "on_each_pair's_order": {"agree": 1, "disagree": 0}, "mean_difference": -0.135, "mean_absolute_difference_as_percent_of_the_mean_size": 25.0, "mean_absolute_difference_in_changes_between_members_as_percent_of_their_mean_size": 41.7}, "RPBE against r²SCAN+rVV10": {"on_each_member's_sign": {"agree": 0, "disagree": 0, "too_close_to_tell": 2}, "on_each_pair's_order": {"agree": 0, "disagree": 0, "too_close_to_tell": 1}, "mean_difference": -0.54, "mean_absolute_difference_as_percent_of_the_mean_size": 100.0, "mean_absolute_difference_in_changes_between_members_as_percent_of_their_mean_size": 100.0}, "ωB97M-V on a cluster against r²SCAN+rVV10": {"on_each_member's_sign": {"agree": 2, "disagree": 0}, "on_each_pair's_order": {"agree": 1, "disagree": 0}, "mean_difference": -0.125, "mean_absolute_difference_as_percent_of_the_mean_size": 23.1, "mean_absolute_difference_in_changes_between_members_as_percent_of_their_mean_size": 41.7}}}, {"quantity": "the reaction energy, in eV", "methods_and_checks": [{"for": ["C", "Sn"], "about": "Plane-wave PAW DFT on slabs in the DFT code, with no zero-point terms. A learned potential proposed the structures, r²SCAN+rVV10 converged them, and any other method is a single point on those. For five abstractions of H from silanes and germane by H or Br atoms in the gas, whose measured activation energies are 0.03 to 0.22 eV, r²SCAN+rVV10 and HSE06-D3(BJ) gave no barrier, and CCSD(T) on r²SCAN+rVV10's paths was 67% too low, so all missed our mark. The highest step of one atom's removal didn't predict the measured activation energies of eight whole etches of Si and SiO₂, and missed our mark. Three of those, all by halogens or their atoms, had a stage for which no path to a stable product was found, and the other five were off by 0.8 eV on average (about 80%). RPBE has no dispersion term, so can put a state that dispersion binds, as it does a large adsorbed molecule, far too high. The methods' agreement is therefore also counted without it."}, {"for": ["Ge", "Si"], "about": "Plane-wave PAW DFT on slabs in the DFT code, with no zero-point terms. A learned potential proposed the structures, r²SCAN+rVV10 converged them, and any other method is a single point on those. For five abstractions of H from silanes and germane by H or Br atoms in the gas, whose measured activation energies are 0.03 to 0.22 eV, r²SCAN+rVV10 and HSE06-D3(BJ) gave no barrier, and CCSD(T) on r²SCAN+rVV10's paths was 67% too low, so all missed our mark. The highest step of one atom's removal didn't predict the measured activation energies of eight whole etches of Si and SiO₂, and missed our mark. Three of those, all by halogens or their atoms, had a stage for which no path to a stable product was found, and the other five were off by 0.8 eV on average (about 80%). RPBE has no dispersion term, so can put a state that dispersion binds, as it does a large adsorbed molecule, far too high. The methods' agreement is therefore also counted without it. A value “on a cluster” is a hybrid's on the slab, corrected to the named method on a cluster that is cut from it, and so isn't independent of that hybrid's."}], "members": [{"member": "C", "note": "Its own record lists a doubt. A search for the etchant's first reaction there has a record of its own. Earlier steps left its group in a pit, and the value includes the relief of any strain there.", "r²SCAN+rVV10": -3.17, "HSE06-D3(BJ)": -3.38, "rev-vdW-DF2": -3.4, "RPBE": -3.95}, {"member": "Ge", "note": "Its own record lists a doubt. A search for the etchant's first reaction there has a record of its own. Earlier steps left its group in a pit, and the value includes the relief of any strain there.", "r²SCAN+rVV10": -2.71, "CCSD(T) on a cluster": -2.9, "HSE06-D3(BJ)": -2.72, "rev-vdW-DF2": -2.98, "RPBE": -3.72, "ωB97M-V on a cluster": -2.75}, {"member": "Si", "note": "Its own record lists a doubt. Earlier steps left its group in a pit, and the value includes the relief of any strain there.", "r²SCAN+rVV10": -4.32, "CCSD(T) on a cluster": -4.48, "HSE06-D3(BJ)": -4.24, "rev-vdW-DF2": -4.55, "RPBE": -5.11, "ωB97M-V on a cluster": -4.34}, {"member": "Sn", "note": "Its own record lists a doubt. A search for the etchant's first reaction there has a record of its own. Earlier steps left its group in a pit, and the value includes the relief of any strain there.", "r²SCAN+rVV10": -2.1, "HSE06-D3(BJ)": -2.05, "rev-vdW-DF2": -2.45, "RPBE": -3.35}], "agreement": {"margin": 0.03, "all methods but RPBE and CCSD(T) on a cluster and ωB97M-V on a cluster": {"on_each_member's_sign": {"agree": 4, "disagree": 0}, "on_each_pair's_order": {"agree": 6, "disagree": 0}}, "all methods": {"on_each_member's_sign": {"agree": 4, "disagree": 0}, "on_each_pair's_order": {"agree": 6, "disagree": 0}}, "HSE06-D3(BJ) against r²SCAN+rVV10": {"on_each_member's_sign": {"agree": 4, "disagree": 0}, "on_each_pair's_order": {"agree": 6, "disagree": 0}, "mean_difference": -0.0225, "mean_absolute_difference_as_percent_of_the_mean_size": 2.8, "mean_absolute_difference_in_changes_between_members_as_percent_of_their_mean_size": 13.1}, "rev-vdW-DF2 against r²SCAN+rVV10": {"on_each_member's_sign": {"agree": 4, "disagree": 0}, "on_each_pair's_order": {"agree": 6, "disagree": 0}, "mean_difference": -0.27, "mean_absolute_difference_as_percent_of_the_mean_size": 8.8, "mean_absolute_difference_in_changes_between_members_as_percent_of_their_mean_size": 5.6}, "RPBE against r²SCAN+rVV10": {"on_each_member's_sign": {"agree": 4, "disagree": 0}, "on_each_pair's_order": {"agree": 6, "disagree": 0}, "mean_difference": -0.958, "mean_absolute_difference_as_percent_of_the_mean_size": 31.1, "mean_absolute_difference_in_changes_between_members_as_percent_of_their_mean_size": 22.9}, "CCSD(T) on a cluster against r²SCAN+rVV10": {"on_each_member's_sign": {"agree": 2, "disagree": 0}, "on_each_pair's_order": {"agree": 1, "disagree": 0}, "mean_difference": -0.175, "mean_absolute_difference_as_percent_of_the_mean_size": 5.0, "mean_absolute_difference_in_changes_between_members_as_percent_of_their_mean_size": 1.9}, "ωB97M-V on a cluster against r²SCAN+rVV10": {"on_each_member's_sign": {"agree": 2, "disagree": 0}, "on_each_pair's_order": {"agree": 1, "disagree": 0}, "mean_difference": -0.03, "mean_absolute_difference_as_percent_of_the_mean_size": 0.9, "mean_absolute_difference_in_changes_between_members_as_percent_of_their_mean_size": 1.2}}}]}